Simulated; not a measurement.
{"formula": "W5RhIr4", "space_group": "P4/mmm", "property": "Mössbauer parameters", "of": {"nucleus": "193Ir"}, "method": {"name": "r²SCAN", "program": "dft", "known_error": "These runs use's own PAW data, which differ from the ground state's."}, "notes": ["Spin–orbit coupling is left out, which can move the gradients at and beside W and Ir. In our tests it moved some heavy elements' by next to nothing, and Bi's in Bi₂Se₃ by over half."], "structure": {"cell": {"a": 2.757, "c": 19.524}, "sites": [["W", "1a", 0, 0, 0], ["W", "2g", 0, 0, 0.2003], ["W", "2g", 0, 0, 0.4004], ["Rh", "1d", 0.5, 0.5, 0.5], ["Ir", "2h", 0.5, 0.5, 0.1002], ["Ir", "2h", 0.5, 0.5, 0.3006]], "relaxed_in": "r²SCAN", "starting_structure": "a calculated one from the Alexandria database"}, "values": {"sites": {"Ir1": {"isomer_shift_mm_per_s": 0.78, "quadrupole_splitting_mm_per_s": -0.81, "Vzz_1e21_V_per_m2": -5.25, "asymmetry": 0, "Vzz_axis": "along c"}, "Ir2": {"isomer_shift_mm_per_s": 0.79, "quadrupole_splitting_mm_per_s": -0.8, "Vzz_1e21_V_per_m2": -5.16, "asymmetry": 0, "Vzz_axis": "along c"}}, "mean_isomer_shift_mm_per_s": 0.78}, "ground_state": {"method": "r²SCAN", "program": "dft", "energy_above_hull_meV_per_atom": 14, "magnetic_order": "none"}, "notes_on_the_results": {"notes": ["The parameters are for atoms at rest. Velocities are for the γ ray of 73 keV. The splitting has the sign of eQVzz, for the ground level's tabulated quadrupole moment Q of +751 mb (Stone, IAEA, INDC(NDS)-0833, 2021). A site's number counts its element's sites in the structure's order.", "By Löwdin's projections in the DFT code, Ir1's d orbitals hold 7.87 electrons, and dxy + dx²−y² − (dxz + dyz)/2 − dz² is +0.03, with z along the axis of Vzz; Ir2's d orbitals hold 7.87 electrons, and dxy + dx²−y² − (dxz + dyz)/2 − dz² is +0.04, with z along the axis of Vzz. These counts move charge from anions to cations, so they compare only between sites with like neighbours, and to about 0.03 electron. A positive imbalance makes Vzz more positive, but uneven p orbitals, which aren't counted, often outweigh it.", "The isomer shift is against Ir metal, from the density at the nucleus by a straight line that is fitted to the measured shifts of 7 sites. So few sites make the known error itself unsure, and five of them are complex ions, which we calculated in salts of our own choice."]}, "run_times": {"this_property": ["r²SCAN single point with electric field gradients (10 atoms, 2,646 k-points): 2.0 min on 4 vCPUs (Intel Xeon).", "r²SCAN single point with electric field gradients on a coarser k-mesh as a check (10 atoms, 1,296 k-points): 34 s on 4 vCPUs (Intel Xeon).", "r²SCAN single point (10 atoms, 676 k-points): 19 s on 4 vCPUs (AMD EPYC).", "Together these used 11 vCPU-minutes."]}}